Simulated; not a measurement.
{"formula": "YAu2Al4Si", "space_group": "P4/nmm", "property": "relaxed structure and formation energy", "method": {"name": "r²SCAN", "program": "our DFT code", "known_error": "On alloys and other crystals with few anions or none in our tests, it missed measured formation enthalpies by 0.05 eV per atom and volumes by 1.5% on average. Its competing phases and elements may have used any of our builds. Put on one zero, their energies agreed within 0.13 meV per atom in nine of ten, but about one magnetic run in fifty ended in another state."}, "notes": ["A learned potential took the relaxation's first steps, and DFT finished it. No distortion of lower symmetry was looked for, except any that an order of spins or orbitals brings, so the crystal may be unstable against one.", "The values with spin–orbit coupling rest on a further run, with no atom moved. All the others leave it out. In our tests on six compounds, our DFT code and VASP differed by 0.01 eV per atom on average in the coupling's effect on the formation energy.", "The hull is built from a list of measured and predicted phases of these elements, in the same method. Most of those were relaxed by a learned potential and then loosely by DFT, which in a few left the potential's cell as it was.", "In our tests the cohesive energies of 22 transition metals missed by 0.4 eV per atom on average, and a compound carries its elements' errors in proportion.", "The states at the Fermi level are averaged over about 0.1 eV.", "A label such as Au1 counts that element's sites, in the structure's order.", "The formation energy is relative to hcp Y (ferromagnetic in r²SCAN, unlike the real metal; the moments lower that metal by about 40 meV per Y atom), fcc Au, fcc Al and diamond Si.", "Our list of phases has no other structure of this formula, so none was compared."], "structure": {"origin_choice": 2, "cell": {"a": 5.932, "c": 8.375}, "sites": [["Y", "2a", 0.75, 0.25, 0], ["Au", "2b", 0.75, 0.25, 0.5], ["Au", "2c", 0.25, 0.25, 0.1463], ["Al", "8j", 0.0009, 0.0009, 0.6805], ["Si", "2c", 0.25, 0.25, 0.8572]], "relaxed_in": "r²SCAN", "before_relaxation": {"source": "a guess, made by putting other elements into another crystal's structure, and relaxing or resizing it with learned potentials", "space_group": "P4/nmm", "origin_choice": 2, "cell": {"a": 6.005, "c": 8.241}, "sites": [["Y", "2a", 0.75, 0.25, 0], ["Au", "2b", 0.75, 0.25, 0.5], ["Au", "2c", 0.25, 0.25, 0.1476], ["Al", "8j", 0.0003, 0.0003, 0.6807], ["Si", "2c", 0.25, 0.25, 0.856]]}}, "values": {"formation_energy_eV_per_atom": -0.608, "energy_above_hull_meV_per_atom": 0, "cohesive_energy_eV_per_atom": 4.36, "band_gap_eV": 0.0, "states_at_fermi_level_per_eV_per_atom": 0.18, "unenhanced_sommerfeld_coefficient_mJ_per_K2_per_mol_of_atoms": 0.44, "density_g_per_cm3": 6.97, "volume_Å3_per_atom": 18.42, "magnetic_order": "none", "formation_energy_with_spin_orbit_eV_per_atom": -0.641, "band_gap_with_spin_orbit_eV": 0.0, "states_at_fermi_level_with_spin_orbit_per_eV_per_atom": 0.17, "dimensions_of_bonding": 3, "is_polar": false, "nearest_neighbours_Å": {"Au–Si": 2.42, "Au–Al": 2.56, "Y–Si": 3.2}, "neighbours": {"Y": "4 Si at 3.20 Å, 4 Au at 3.21 Å and 8 Al at 3.40 Å", "Au1": "8 Al at 2.59 Å [cube]", "Au2": "1 Si at 2.42 Å, 4 Al at 2.56 Å and 4 Y at 3.21 Å", "Al": "3 Au (1 at 2.56 and 2 at 2.59 Å), 1 Si at 2.56 Å, 5 Al (2 at 2.96, 2 at 2.98 and 1 at 3.02 Å) and 2 Y at 3.40 Å", "Si": "1 Au at 2.42 Å, 4 Al at 2.56 Å and 4 Y at 3.20 Å"}, "lowest_mixture_of_other_formulas": [{"formula": "YAu4Al8Si", "space_group": "I4/mmm", "share_of_atoms": 0.75, "formation_energy_eV_per_atom": -0.559, "structure_is_by_analogy": true}, {"formula": "Y2Au3Al4Si2", "space_group": "Cmmm", "share_of_atoms": 0.131, "formation_energy_eV_per_atom": -0.727, "structure_is_by_analogy": true}, {"formula": "Y2AlSi2", "space_group": "Immm", "share_of_atoms": 0.119, "formation_energy_eV_per_atom": -0.774, "structure_is_from": "the Materials Project"}], "energy_above_that_mixture_meV_per_atom": -1}, "notes_on_the_results": {"notes": ["The relaxed crystal is itself among the listed phases, one built by analogy with a form of LaAu₂Al₄Si.", "No lower state came from starting with parallel spins.", "Its electrons could fill whole bands, but these overlap the next by at least 1.49 eV."]}, "run_times": {"relaxation_and_ground_state": ["The learned potential PET-MAD, first guess at the structure, which DFT may not use (16 atoms): 6 s on 4 vCPUs (Intel Xeon).", "Our DFT code, r²SCAN single point, 5 runs (16 atoms): from 10 s (108 k-points, light settings) to 19 s (294 k-points) on 4 vCPUs (AMD EPYC), summing to 78 s.", "Our DFT code, r²SCAN relaxation (16 atoms, 150 k-points, 6 steps): 10 s on 16 vCPUs (AMD EPYC).", "Our DFT code, r²SCAN single point with band energies (16 atoms, 150 k-points, bands at 97 k-points): 12 s on 16 vCPUs (AMD EPYC).", "Our DFT code, r²SCAN single point with density of states (16 atoms, 64 k-points, 512-point k-mesh for the density of states): 9 s on 16 vCPUs (AMD EPYC).", "Our DFT code, r²SCAN+SOC single point with density of states (16 atoms, 64 k-points, 512-point k-mesh for the density of states): 23 s on 16 vCPUs (AMD EPYC).", "Together these used 20 vCPU-minutes."]}}